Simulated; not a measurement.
{"formula": "Ca3BCNBr2", "space_group": "Pnma", "property": "electric field gradients and quadrupole couplings", "method": {"name": "r²SCAN", "program": "dft", "known_error": "In our tests on 74 crystals, 83 quadrupole couplings of various elements lay typically 10% from the measured ones, and within 25% four times in five, though small ones can be far off."}, "notes": ["The gradients are for atoms at rest. Vzz is the tensor's principal value of largest size. A coupling is the size of eQVzz/h, for the isotope's tabulated quadrupole moment Q (Stone, IAEA, INDC(NDS)-0833, 2021). A site's number counts its element's sites in the structure's order.", "The remaining notes are on the crystal's structure and ground state.", "The gap in r²SCAN is typically 20 to 30% too narrow, by our tests."], "caution": "Some of these results are doubtful; see the notes after them.", "structure": {"cell": {"a": 14.505, "b": 3.899, "c": 11.354}, "sites": [["Ca", "4c", 0.1039, 0.25, 0.1452], ["Ca", "4c", 0.3062, 0.25, 0.2961], ["Ca", "4c", 0.3564, 0.25, 0.9302], ["B", "4c", 0.2578, 0.25, 0.5963], ["C", "4c", 0.2951, 0.25, 0.715], ["N", "4c", 0.2287, 0.25, 0.4828], ["Br", "4c", 0.0606, 0.25, 0.8952], ["Br", "4c", 0.4884, 0.25, 0.1377]], "relaxed_in": "r²SCAN", "starting_structure": "a calculated one from the Materials Project"}, "values": {"sites": {"Ca1": {"Vzz_1e21_V_per_m2": 3.32, "asymmetry": 0.4, "isotope": "43Ca", "quadrupole_coupling_size_MHz": 3.27, "highest_NQR_line_MHz": 0.69}, "Ca2": {"Vzz_1e21_V_per_m2": 1.24, "asymmetry": 0.67, "isotope": "43Ca", "quadrupole_coupling_size_MHz": 1.22, "highest_NQR_line_MHz": 0.249}, "Ca3": {"Vzz_1e21_V_per_m2": -2.45, "asymmetry": 0.3, "isotope": "43Ca", "quadrupole_coupling_size_MHz": 2.42, "highest_NQR_line_MHz": 0.513}, "B": {"Vzz_1e21_V_per_m2": -3.42, "asymmetry": 0.0, "isotope": "11B", "quadrupole_coupling_size_MHz": 3.36, "highest_NQR_line_MHz": 1.68}, "C": {"Vzz_1e21_V_per_m2": -0.94, "asymmetry": 0.16}, "N": {"Vzz_1e21_V_per_m2": -1.11, "asymmetry": 0.39, "isotope": "14N", "quadrupole_coupling_size_MHz": 0.548, "highest_NQR_line_MHz": 0.465}, "Br1": {"Vzz_1e21_V_per_m2": -3.99, "asymmetry": 0.89, "Vzz_axis": "at 18° to its shortest bond (to Ca)", "isotope": "79Br", "quadrupole_coupling_size_MHz": 29.8, "highest_NQR_line_MHz": 16.7}, "Br2": {"Vzz_1e21_V_per_m2": 10.1, "asymmetry": 0.53, "Vzz_axis": "at 42° to its shortest bond (to Ca)", "isotope": "79Br", "quadrupole_coupling_size_MHz": 75.4, "highest_NQR_line_MHz": 39.4}}}, "ground_state": {"method": "r²SCAN", "program": "dft", "energy_above_hull_meV_per_atom": 0, "magnetic_order": "none"}, "notes_on_the_results": {"notes": ["By Löwdin's projections, Br1's p orbital along the axis of Vzz holds 1.83 electrons, and the two across it 1.81 each on average; Br2's p orbital along the axis of Vzz holds 1.79 electrons, and the two across it 1.85 each on average. These counts move charge from anions to cations, so they compare only between sites with like neighbours, and to about 0.03 electron. In our tests an imbalance of under 0.2 electron followed the gradient poorly.", "Where the asymmetry is near 1, Vzz's sign and axis say little."]}, "run_times": {"this_property": ["r²SCAN single point with electric field gradients (32 atoms, 72 k-points): 20 s on 16 vCPUs (Intel Xeon).", "r²SCAN single point (32 atoms, 72 k-points): 30 s on 16 vCPUs (Intel Xeon).", "Together these used 13 vCPU-minutes."]}}